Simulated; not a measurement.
{"formula": "NaLi3Zn4F12", "space_group": "Im-3", "property": "electric field gradients and quadrupole couplings", "method": {"name": "r²SCAN", "program": "dft", "known_error": "In our tests on 74 crystals, 83 quadrupole couplings of various elements lay typically 10% from the measured ones, and within 25% four times in five, though small ones can be far off."}, "notes": ["The gradients are for atoms at rest. Vzz is the tensor's principal value of largest size. A coupling is the size of eQVzz/h, for the isotope's tabulated quadrupole moment Q (Stone, IAEA, INDC(NDS)-0833, 2021).", "The remaining notes are on the crystal's structure and ground state.", "The gap of a halide in r²SCAN is typically 25 to 35% too narrow, by our tests."], "values": {"sites": {"Na": {"Vzz_1e21_V_per_m2": 0.0}, "Li": {"Vzz_1e21_V_per_m2": 0.31, "asymmetry": 0.13, "isotope": "7Li", "quadrupole_coupling_size_MHz": 0.303, "highest_NQR_line_MHz": 0.152}, "Zn": {"Vzz_1e21_V_per_m2": 0.26, "asymmetry": 0.0, "Vzz_axis": "along ⟨111⟩", "isotope": "67Zn", "quadrupole_coupling_size_MHz": 0.756, "highest_NQR_line_MHz": 0.227}, "F": {"Vzz_1e21_V_per_m2": 7.31, "asymmetry": 0.44}}}, "structure": {"cell": {"a": 7.551}, "sites": [["Na", "2a", 0, 0, 0], ["Li", "6b", 0, 0.5, 0.5], ["Zn", "8c", 0.25, 0.25, 0.25], ["F", "24g", 0, 0.1756, 0.3095]], "relaxed_in": "r²SCAN", "starting_structure": "a calculated one from the Alexandria database"}, "ground_state": {"method": "r²SCAN", "program": "dft", "energy_above_hull_meV_per_atom": 34, "magnetic_order": "none"}, "notes_on_the_results": {"notes": ["Among the atoms of Zn, Vzz lies along 4 different directions."]}, "run_times": {"this_property": ["r²SCAN single point with electric field gradients (20 atoms, 6×6×6 k-mesh): 10 s on 4 vCPUs (Intel Xeon)."]}}